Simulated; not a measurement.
{"formula": "BaVO3(IO3)", "space_group": "P1", "property": "refractive index and optical absorption", "method": {"name": "r²SCAN by independent particles, moved to HSE06's gap, without excitons, local fields, phonons or spin–orbit coupling", "program": "dft", "known_error": "In our tests on 54 crystals with direct gaps over 1.2 eV, it missed the refractive index measured below the gap by 3% on average, while Abbe numbers were about a quarter too high, and absorption near the edge was often only half the measured."}, "notes": ["If p, d or f levels of I form a band edge, spin–orbit coupling mixes them, which can brighten a weak or forbidden transition, though not one that parity forbids, and can shrink the spread between polarisations.", "The onsets share the error of HSE06's gap. In our tests on 35 oxides of early transition metals to which it gave over 4 eV, HSE06's gap was always wider than the measured one, mostly an edge of absorption, by 1.0 eV on average.", "Coordinates of k are in the reciprocal axes of the conventional cell.", "The remaining notes are on the crystal's structure and ground state.", "In our tests on thirteen oxides of pentavalent V, the gap in r²SCAN was from 13% narrower than the measured one to 30% wider, and more often wider."], "structure": {"cell": {"a": 5.146, "b": 5.282, "c": 5.587, "alpha": 95.56, "beta": 90.92, "gamma": 108.17}, "sites": [["Ba", "1a", 0, 0, 0], ["V", "1a", 0.3212, 0.7378, 0.4303], ["I", "1a", 0.6686, 0.3813, 0.5684], ["O", "1a", 0.2779, 0.4116, 0.3224], ["O", "1a", 0.4253, 0.0893, 0.6902], ["O", "1a", 0.4903, 0.9201, 0.2235], ["O", "1a", 0.5462, 0.6598, 0.6959], ["O", "1a", 0.9248, 0.4423, 0.8134], ["O", "1a", 0.9971, 0.7578, 0.4168]], "relaxed_in": "r²SCAN", "starting_structure": "a calculated one from the Alexandria database"}, "values": {"refractive_index_at_long_wavelengths": 2.03, "electronic_permittivity": 4.11, "refractive_index_at_589_nm": 2.09, "refractive_index_at_589_nm_by_polarisation": {"nearly perpendicular to the ab plane": 1.89, "at 4° from a": 2.15, "at 21° from b": 2.22}, "birefringence_at_long_wavelengths": 0.285, "birefringence_at_589_nm": 0.33, "abbe_number": 21, "onset_of_direct_absorption_at_1_per_μm_eV": 4.2, "onset_above_band_gap_eV": 0.17, "onset_of_direct_absorption_at_10_per_μm_eV": 4.27, "direct_absorption_at_589_nm_per_μm": 0, "efficiency_of_an_ideal_solar_cell_0.5_μm_thick_by_direct_absorption_percent": 0.0}, "ground_state": {"method": "r²SCAN", "program": "dft", "energy_above_hull_meV_per_atom": 63, "magnetic_order": "none"}, "notes_on_the_results": {"notes": ["Every transition is moved up by 1.01 eV, which makes the least direct gap 4.20 eV, as in HSE06. The band gap in HSE06 is 4.03 eV, and without phonons nothing is absorbed between the two.", "The transition across r²SCAN's least direct gap, at the zone-boundary point k = (0, 0, 0.5), is weak: its Kane energy 2|p|²/m is 0.59 eV, as a mean over polarisations. The first transition at that point whose mean Kane energy is 1 eV or more lies 2.28 eV higher. But absorption is strong just above that gap, so the transition across the least direct gap doesn't describe the edge.", "Some polarisation reaches 1 per μm at 4.20 eV, and at 4.52 eV all of them do, a spread of 0.32 eV. The first polarisation lies at 9° from a and the last nearly perpendicular to the ab plane, 86° apart.", "Up to 11 eV, the mean ε₂, smoothed by 0.1 eV, has peaks of 3.9 at 4.7 eV and 5.5 at 8.0 eV."]}, "run_times": {"this_property": ["HSE06 single point with band energies (9 atoms, 64 k-points, bands at 2 k-points): 24 s on 16 vCPUs (Intel Xeon).", "r²SCAN single point with independent-particle optics (9 atoms, 144 k-points, 36-point k-mesh for the optics, 79 bands, k·p interpolation between the k-points): 71 s on 4 vCPUs (Intel Xeon).", "r²SCAN single point with independent-particle optics (9 atoms, 144 k-points, 1 k-point for the optics, 26 empty bands): 60 s on 4 vCPUs (Intel Xeon).", "Together these used 15 vCPU-minutes."]}}